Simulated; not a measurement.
{"formula": "KCu7CdO2(SeO3)2Cl9", "space_group": "P6_3/mmc", "property": "magnetic ground state among collinear orders", "method": {"name": "r²SCAN+U (U = 3 eV on Cu)", "program": "dft", "known_error": "It can choose the wrong order, or give one to a crystal that really has none, and on three antiferromagnets of divalent Cu in our tests, r²SCAN with a U made the strongest coupling 1.3 to 1.9 times the measured one. Its competing phases and elements may have used any of our builds. Put on one zero, their energies agreed within 0.13 meV per atom in nine of ten, but about one magnetic run in fifty ended in another state."}, "notes": ["The moments are spins alone, and a site's is that within a sphere whose radius is about 0.4 of its atom's shortest bond.", "A label such as Cu1 counts that element's sites, in the structure's order.", "In our tests on five chlorides and bromides, the gap in r²SCAN with a U was up to 1.5 eV too narrow."], "caution": "Some of these results are doubtful; see the notes after them.", "values": {"magnetic_order": "antiferromagnetic", "kind_of_order_is_decided_in_this_method": true, "net_moment_μB_per_formula_unit": 0.0, "site_moments_μB": {"Cu1": [0.66, -0.66], "Cu2": [0.69, -0.69], "O1": [0.16, -0.16, 0.0], "Cl1": [0.05, -0.05], "Cl2": [0.05, -0.05, 0.0]}, "list_of_orders": [{"order": "the ground state's order (spins opposed in half of the Cu1–Cu2 pairs at 3.08 Å, 2/3 of the Cu2–Cu2 pairs at 3.14 Å, all at 3.19 Å and all at 4.97 Å)", "energy_meV_per_magnetic_atom": -8.2}, {"order": "spins opposed in 1/3 of the Cu1–Cu2 pairs at 3.08 Å, 2/3 of the Cu2–Cu2 pairs at 3.14 Å, all at 3.19 Å and 2/3 at 4.97 Å", "energy_meV_per_magnetic_atom": -7.8}, {"order": "spins opposed in half of the Cu1–Cu2 pairs at 3.08 Å, none of the Cu2–Cu2 pairs at 3.14 Å, all at 3.19 Å and all at 4.97 Å", "energy_meV_per_magnetic_atom": -7.4}, {"order": "parallel spins", "energy_meV_per_magnetic_atom": 0}]}, "structure": {"cell": {"a": 8.792, "c": 15.595}, "sites": [["K", "2b", 0, 0, 0.25], ["Cu", "2c", "1/3", "2/3", 0.25], ["Cu", "12k", 0.4525, 0.905, 0.0913], ["Cd", "2a", 0, 0, 0], ["O", "4f", "1/3", "2/3", 0.1267], ["O", "12k", 0.4311, 0.8622, 0.5456], ["Se", "4f", "1/3", "2/3", 0.5988], ["Cl", "6h", 0.4927, 0.9854, 0.25], ["Cl", "12k", 0.1395, 0.279, 0.0997]], "relaxed_in": "r²SCAN+U (U = 3 eV on Cu)", "starting_structure": "a measured one from the Crystallography Open Database"}, "ground_state": {"method": "r²SCAN+U", "program": "dft", "energy_above_hull_meV_per_atom": 5}, "notes_on_the_results": {"notes": ["By their coarse meshes of k-points, the list's energies can be several meV off.", "Spins are opposed in half of the Cu1–Cu2 pairs at 3.07 Å and in 2/3 of the Cu2–Cu2 pairs at 3.14 Å. The pairs that Cl bridges at over 140° are Cu–Cl–Cu at 4.95 Å (152°), all opposed.", "This is the lowest state found from 46 collinear starts. The list's distances and energies, per Cu, are from rougher runs with fewer k-points, on the structure relaxed from parallel spins. With the two compared states relaxed and with the full k-points, this state lies 8.9 meV per Cu below parallel spins. The list leaves out further states, from −6.7 up.", "In its magnetic order, a distortion strains the crystal by up to 0.3% and shifts atoms by up to 0.03 Å, which is averaged out in the structure that is given.", "The electrons with a U may settle in several states, and this is the lowest that a search found in this cell."]}}